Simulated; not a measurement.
{"formula": "K3AsF6", "space_group": "P2_1/c", "property": "relaxed structure and formation energy", "method": {"name": "r²SCAN", "program": "dft", "known_error": "On oxides and halides in our tests, it missed measured formation enthalpies by 0.07 eV per atom and volumes by 1% on average. Its competing phases and elements may have used any of our builds. Put on one zero, their energies agreed within 0.13 meV per atom in nine of ten, but about one magnetic run in fifty ended in another state."}, "notes": ["A learned potential took the relaxation's first steps, and DFT finished it. No distortion of lower symmetry was looked for, except any that an order of spins or orbitals brings, so the crystal may be unstable against one.", "The hull is built from a list of measured and predicted phases of these elements, in the same method. Most of those were relaxed by a learned potential and then loosely by DFT, which in a few left the potential's cell as it was.", "A label such as K1 counts that element's sites, in the structure's order.", "The formation energy is relative to bcc K, black As (not its usual form) and F₂ molecules.", "The gap of a halide in r²SCAN is typically 25 to 35% too narrow, by our tests."], "structure": {"cell": {"a": 6.163, "b": 6.452, "c": 10.692, "beta": 124.78}, "sites": [["K", "2a", 0, 0, 0], ["K", "4e", 0.2284, 0.0571, 0.747], ["As", "2d", 0.5, 0, 0.5], ["F", "4e", 0.1829, 0.176, 0.4524], ["F", "4e", 0.2655, 0.7375, 0.4333], ["F", "4e", 0.3887, 0.0497, 0.2808]], "relaxed_in": "r²SCAN", "before_relaxation": {"source": "a calculated one from the Open Quantum Materials Database", "space_group": "P2_1/c", "cell": {"a": 6.031, "b": 6.32, "c": 10.429, "beta": 124.76}, "sites": [["K", "2a", 0, 0, 0], ["K", "4e", 0.2294, 0.0589, 0.7482], ["As", "2d", 0.5, 0, 0.5], ["F", "4e", 0.1746, 0.1763, 0.4511], ["F", "4e", 0.266, 0.7305, 0.4331], ["F", "4e", 0.3903, 0.0502, 0.2769]]}}, "values": {"formation_energy_eV_per_atom": -2.67, "energy_above_hull_meV_per_atom": 71, "cohesive_energy_eV_per_atom": 3.74, "band_gap_eV": 5.07, "gap_is_direct": true, "least_direct_gap_eV": 5.07, "density_g_per_cm3": 2.91, "volume_Å3_per_atom": 17.46, "magnetic_order": "none", "dimensions_of_bonding": 3, "is_polar": false, "nearest_neighbours_Å": {"As–F": 2.06, "K–F": 2.56}, "neighbours": {"K1": "6 F (2 at 2.56, 2 at 2.58 and 2 at 2.62 Å) [KF₆ octahedron, angles 85 to 95°]", "K2": "8 F at 2.63 to 3.26 Å [1 more F at 3.71 Å]", "As": "6 F (4 at 2.06 and 2 at 2.07 Å) [AsF₆ octahedron]", "F1": "1 As at 2.06 Å and 4 K at 2.56 to 3.10 Å", "F2": "1 As at 2.07 Å and 4 K (3 at 2.62 to 2.84 and 1 at 3.26 Å)", "F3": "1 As at 2.06 Å and 3 K (1 at 2.58, 1 at 2.63 and 1 at 2.67 Å)"}, "shortest_distances_of_other_pairs_Å": {"K–K": 3.59, "K–As": 3.62}, "lowest_mixture_of_other_formulas": [{"formula": "K2AsF5", "space_group": "Cmcm", "share_of_atoms": 0.8, "formation_energy_eV_per_atom": -2.694, "structure_is_by_analogy": true}, {"formula": "KF", "space_group": "Fm-3m", "share_of_atoms": 0.2, "formation_energy_eV_per_atom": -2.929, "structure_is_from": "the Materials Project"}], "energy_above_that_mixture_meV_per_atom": 71}, "notes_on_the_results": {"notes": ["Learned potentials relaxed some other structures of this formula and put them higher, and DFT didn't calculate them, so one may still be lower. The nearest are in space groups Fm-3m, R-3m and C2/m, and are estimated to lie about 50, 90 and 90 meV per atom higher.", "The relaxed crystal is itself among the listed phases, one from OQMD.", "No moments survive from a start with parallel spins.", "The band gap is direct, at the zone-boundary point k = (0, 0.5, 0.5). Here k is in the reciprocal axes of the conventional cell."]}, "run_times": {"relaxation_and_ground_state": ["The learned potential PET-MAD, first guess at the structure, which DFT may not use (20 atoms): 17 s on 4 vCPUs (AMD EPYC).", "r²SCAN single point (20 atoms, 36 k-points, spin-polarised): 39 s on 4 vCPUs (Intel Xeon).", "r²SCAN single point (20 atoms, 120 k-points): 6 s on 16 vCPUs (AMD EPYC).", "r²SCAN relaxation (20 atoms, 36 k-points, 4 steps): 15 s on 16 vCPUs (Intel Xeon).", "r²SCAN single point with band energies, 2 runs (20 atoms, 36 k-points): 8 s (bands at 45 k-points) and 18 s (bands at 85 k-points) on 16 vCPUs.", "Together these used 16 vCPU-minutes."]}}